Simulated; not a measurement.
{"formula": "TiNi", "space_group": "Pm-3m", "property": "relaxed structure and ground state", "method": {"name": "revPBE", "program": "dft", "in_general": "The crystal is relaxed with density functional theory in a plane-wave PAW code, using revPBE, a GGA functional, with spin. DFT starts from a learned potential's guess (PET-MAD or PET-OMat) where that lies near the starting structure, and from the starting structure too where the guess goes far. A few collinear magnetic orders are tried wherever a moment survives, and the relaxation keeps the starting symmetry unless such an order lowers it. All this is at 0 K, for perfectly ordered crystals, without zero-point energy, spin–orbit coupling, a Hubbard U or long-range dispersion forces."}, "values": {"volume_Å3_per_atom": 13.91, "density_g_per_cm3": 6.36, "formation_energy_eV_per_atom": -0.352, "band_gap_eV": 0.0, "magnetic_order": "none"}, "structure": {"cell": {"a": 3.03}, "sites": [["Ti", "1a", 0, 0, 0], ["Ni", "1b", 0.5, 0.5, 0.5]], "relaxed_in": "revPBE", "starting_structure": "a calculated one from the Materials Project", "before_relaxation": {"space_group": "Pm-3m", "cell": {"a": 2.988}, "sites": [["Ti", "1a", 0, 0, 0], ["Ni", "1b", 0.5, 0.5, 0.5]]}}, "notes_on_the_results": {"notes": ["Relaxed TiNi: space group Pm-3m, 2 atoms in the primitive cell, 13.91 Å³ per atom, 6.36 g/cm³", "Neighbours: Ti has 8 Ni at 2.62 Å and 6 Ti at 3.03 Å. Ni has 8 Ti at 2.62 Å and 6 Ni at 3.03 Å.", "Formation energy: −0.352 eV per atom, from hcp Ti (space group P6_3/mmc) and ferromagnetic fcc Ni (space group Fm-3m).", "Magnetism: no moments. No lower state came from starting with parallel or opposed spins.", "Band gap (revPBE): none, so it is a metal. The density of states at the Fermi level, averaged over about 0.1 eV, is 1.41 per eV per atom."]}, "run_times": {"this_calculation": ["revPBE single point, 12 runs: from 1 s (2 atoms, 2,048 k-points, spin-polarised, light settings) to 36 s (4 atoms, 1,024 k-points, spin-polarised, light settings) on 4 vCPUs, summing to 95 s.", "revPBE relaxation, 2 runs (2 atoms): 5 s (3,456 k-points, 4 steps) and 5 s (8,788 k-points, 3 steps) on 4 vCPUs (AMD EPYC).", "revPBE single point with band energies (2 atoms, 1,458 k-points, bands at 248 k-points): 4 s on 4 vCPUs (Intel Xeon).", "Together these used 7.3 vCPU-minutes."]}}